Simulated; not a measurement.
{"formula": "Hf4AuAlC2", "space_group": "P-6m2", "property": "electric field gradients and quadrupole couplings", "method": {"name": "r²SCAN", "program": "dft", "known_error": "These runs use's own PAW data, which differ from the ground state's."}, "notes": ["The gradients are for atoms at rest. Vzz is the tensor's principal value of largest size. A coupling is the size of eQVzz/h, for the isotope's tabulated quadrupole moment Q (Stone, IAEA, INDC(NDS)-0833, 2021). A site's number counts its element's sites in the structure's order.", "Spin–orbit coupling is left out, which can move the gradients at and beside Hf and Au. In our tests it moved some heavy elements' by next to nothing, and Bi's in Bi₂Se₃ by over half."], "caution": "Some of these results are doubtful; see the notes after them.", "values": {"sites": {"Hf1": {"Vzz_1e21_V_per_m2": 8.66, "asymmetry": 0.0, "isotope": "177Hf", "quadrupole_coupling_size_MHz": 706, "highest_NQR_line_MHz": 151}, "Hf2": {"Vzz_1e21_V_per_m2": 3.27, "asymmetry": 0.0, "isotope": "177Hf", "quadrupole_coupling_size_MHz": 266, "highest_NQR_line_MHz": 57.1}, "Au": {"Vzz_1e21_V_per_m2": -41.2, "asymmetry": 0.0, "Vzz_axis": "along c", "isotope": "197Au", "quadrupole_coupling_size_MHz": 545, "highest_NQR_line_MHz": 273}, "Al": {"Vzz_1e21_V_per_m2": -5.33, "asymmetry": 0.0, "isotope": "27Al", "quadrupole_coupling_size_MHz": 18.9, "highest_NQR_line_MHz": 5.67}, "C": {"Vzz_1e21_V_per_m2": 0.22, "asymmetry": 0.0}}}, "structure": {"cell": {"a": 3.27, "c": 14.208}, "sites": [["Hf", "2g", 0, 0, 0.3365], ["Hf", "2h", "1/3", "2/3", 0.1581], ["Au", "1a", 0, 0, 0], ["Al", "1d", "1/3", "2/3", 0.5], ["C", "2i", "2/3", "1/3", 0.2482]], "relaxed_in": "r²SCAN", "starting_structure": "a calculated one from the Open Quantum Materials Database"}, "ground_state": {"method": "r²SCAN", "program": "dft", "energy_above_hull_meV_per_atom": 65, "magnetic_order": "none"}, "notes_on_the_results": {"notes": ["By Löwdin's projections in the DFT code, Au's d orbitals hold 9.56 electrons, and dxy + dx²−y² − (dxz + dyz)/2 − dz² is +0.09, with z along the axis of Vzz. These counts move charge from anions to cations, so they compare only between sites with like neighbours, and to about 0.03 electron. A positive imbalance makes Vzz more positive, but uneven p orbitals, which aren't counted, often outweigh it.", "The gradient at Au is less sure than the known error says. Those of linear gold(I) were 11 to 38% too small, and those of square-planar gold(III) up to 1.9 mm/s off, most of all where the measured one is near zero.", "At Hf1, Hf2, Al and C, a coarser mesh of k-points may change the gradient by up to a quarter, or by 0.04 × 10²¹ V/m² where it is small."]}, "run_times": {"this_property": ["r²SCAN single point with electric field gradients (8 atoms, 3,750 k-points): 82 s on 4 vCPUs (Intel Xeon).", "r²SCAN single point with electric field gradients on a coarser k-mesh as a check (8 atoms, 1,805 k-points): 86 s on 4 vCPUs (Intel Xeon).", "r²SCAN single point (8 atoms, 900 k-points): 43 s on 4 vCPUs (AMD EPYC).", "Together these used 14 vCPU-minutes."]}}